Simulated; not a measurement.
{"formula": "Ba3Pd4Bi2", "space_group": "C2/m", "property": "plasma frequency and Fermi velocity", "method": {"name": "r²SCAN+rVV10", "program": "The DFT code and BoltzTraP2 26.3.1", "known_error": "In our tests on 28 metals, its plasma frequencies missed the measured ones by 13% in the median and were mostly too high, most of all in the magnets Fe and FeSn, at 1.7 and 2.6 times the measured."}, "notes": ["BoltzTraP2 interpolated the bands from 644 irreducible k-points. The sums over the Fermi surface are at 300 K, without spin–orbit coupling. The plasma frequency is Drude's, unscreened. All electrons are taken to have one mean free path λ, which isn't calculated. Correlations that make electrons heavier are left out."], "caution": "Some of these results are doubtful; see the notes after them.", "values": {"plasma_frequency_eV": 2.78, "rms_fermi_velocity_1e5_m_per_s": 6.21, "resistivity_times_mean_free_path_1e-16_ohm_m2": 40.2, "lowest_plasma_frequency_eV": 0.47, "highest_plasma_frequency_eV": 4.12, "resistivity_times_mean_free_path_along_best_axis_1e-16_ohm_m2": 19.2, "resistivity_times_mean_free_path_along_worst_axis_1e-16_ohm_m2": null}, "structure": {"cell": {"a": 11.415, "b": 4.82, "c": 9.153, "beta": 97.69}, "sites": [["Ba", "2a", 0, 0, 0], ["Ba", "4i", 0.3693, 0, 0.6182], ["Pd", "4i", 0.0777, 0, 0.6284], ["Pd", "4i", 0.2507, 0, 0.9144], ["Bi", "4i", 0.332, 0, 0.2156]], "relaxed_in": "r²SCAN+rVV10", "starting_structure": "a calculated one from the Alexandria database"}, "ground_state": {"method": "r²SCAN+rVV10", "program": "dft", "energy_above_hull_meV_per_atom": 50, "magnetic_order": "none"}, "notes_on_the_results": {"notes": ["The plasma frequency is 4.12 eV along b, 2.46 at 21° from [101] and 0.47 at 8° from [10−1], with a root mean square of 2.78. On their own k-mesh, these sums have 0.21 states per eV and atom at the Fermi level.", "The resistivity times λ is 19.2 × 10⁻¹⁶ Ω m² along b, 45.9 at 21° from [101] and 1200 at 9° from [10−1], with a harmonic mean of 40.2. A product of over 999 isn't given as a value, since it is only rough, and the k-mesh's noise can make it far too low."]}, "run_times": {"this_property": ["r²SCAN+rVV10 single point with band energies, 5 runs (9 atoms, 200 k-points): from 7 s (bands at 86 k-points) to 25 s (bands at 644 k-points) on 16 vCPUs (AMD EPYC), summing to 91 s.", "BoltzTraP2, band interpolation and Boltzmann transport, 3 runs (9 atoms, 4 bands): from 2 s (86 irreducible k-points) to 3 s (644 irreducible k-points) on 4 vCPUs (AMD EPYC), summing to 8 s.", "Together these used 25 vCPU-minutes."]}}